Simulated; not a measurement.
{"formula": "La4Pt2In", "space_group": "Pbam", "property": "orbital make-up of the electronic states", "method": {"name": "r²SCAN, with Löwdin's projections of the states", "program": "our DFT code", "known_error": "In our tests on 61 crystals, our DFT code and VASP agreed within 0.05 eV on a centre and 1 point on a share nine times in ten, but another choice of orbitals often changes a share by 10 to 60% of itself, and typically moves a centre by 0.1 eV, or by 0.3 for an early metal's d and 0.7 for a metal's p."}, "notes": ["Our DFT code projects the states on free atoms' orbitals, made orthogonal by Löwdin's method, and our own script averages over energy, so counts and shares are approximate.", "A shell's centre is the mean energy of the middle 80% of its filled states, over all its element's atoms, and its marks are the means around their 10% and 90% points. Its count includes its share of the bonds, so a formally empty shell has one too.", "Energies are from the Fermi level, and states are counted down to −12 eV, or −17 for La 5d, In 5s and In 5p. A shell may have gaps between its marks, so its centre is a mean and needn't be a level. Weight in a distant band can pull a mark far out, and the centre too.", "Densities of states are of both spins, and are converged to about 5%, except beside narrow peaks and in dips. Those at the Fermi level are averaged over about 0.1 eV, so beside a steep edge they take in its tail.", "The rest of the states lies in shells that aren't named, such as most elements' outer s, or in no orbital, as between the atoms. Most metals' empty p shells aren't projected on, so their neighbours' counts and shares take in part of that weight.", "The d shell of La is wide enough to take in part of the neighbours' states, so its weight in the filled states and at the Fermi level can be too high.", "The f shell of La is empty in the free atom, so its count is mixed in from other states, and its weight in the filled states and at the Fermi level depends much on the projection.", "These states are calculated without spin–orbit coupling, which would split In 5p and Pt 5d."], "caution": "The crystal's structure or ground state is in some doubt; see the notes after the results.", "values": {"filled_shells": {"La 5d": {"electrons_per_atom": 2.1, "centre_eV": -1.93, "lower_mark_eV": -4.4, "upper_mark_eV": -0.3}, "La 4f": {"electrons_per_atom": 0.2, "centre_eV": -1.81, "lower_mark_eV": -3.7, "upper_mark_eV": -0.2}, "Pt 5d": {"electrons_per_atom": 8.9, "centre_eV": -3.39, "lower_mark_eV": -4.0, "upper_mark_eV": -2.7}, "In 5s": {"electrons_per_atom": 1.2, "centre_eV": -5.39, "lower_mark_eV": -6.3, "upper_mark_eV": -2.3}, "In 5p": {"electrons_per_atom": 2.1, "centre_eV": -1.69, "lower_mark_eV": -4.2, "upper_mark_eV": -0.3}}, "states_at_the_fermi_level_per_eV_per_atom": 0.67, "mean_states_per_eV_per_atom_in_ranges_from_the_fermi_level": {"−1.5 to 0 eV": 0.71, "−0.3 to 0 eV": 0.81, "0 to 0.3 eV": 0.71, "0 to 1.5 eV": 1.11}, "shares_at_the_fermi_level_percent": {"La 5d": 63, "In 5p": 9, "La 4f": 7, "Pt 5d": 6, "In 5s": 1, "the rest": 15}, "states_at_the_fermi_level_per_eV_per_atom_of_its_element": {"La 5d": 0.74, "La 4f": 0.08, "Pt 5d": 0.14, "In 5s": 0.035, "In 5p": 0.4}}, "structure": {"cell": {"a": 7.518, "b": 10.917, "c": 4.965}, "sites": [["La", "4g", 0.2406, 0.4276, 0], ["La", "4h", 0.1205, 0.6895, 0.5], ["Pt", "4g", 0.1058, 0.1785, 0], ["In", "2b", 0, 0, 0.5]], "relaxed_in": "r²SCAN", "starting_structure": "a calculated one from the Alexandria database"}, "ground_state": {"method": "r²SCAN", "program": "our DFT code", "energy_above_hull_meV_per_atom": 100, "magnetic_order": "ferromagnetic"}, "notes_on_the_results": {"notes": ["Within 1.5 eV of the Fermi level the density of states, per eV and atom and averaged over about 0.1 eV, is highest (1.55) at the upper end of that range. Within 1.5 eV of the Fermi level it is lowest (0.31) at −1.45 eV.", "The remaining notes are on the crystal's structure and ground state.", "DFT often gives a metal weak moments that the real one lacks, so this one's may not be real."]}, "run_times": {"this_property": ["Our DFT code, r²SCAN single point with density of states, 2 runs (14 atoms, 140 k-points, 702-point k-mesh for the density of states, spin-polarised): 3.3 to 4.4 min each on 16 vCPUs (Intel Xeon)."]}}